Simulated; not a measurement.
{"formula": "CsTl2AsCl6", "space_group": "R-3", "property": "relaxed structure and formation energy", "method": {"name": "r²SCAN+rVV10", "program": "our DFT code"}, "notes": ["The values with spin–orbit coupling rest on a further run, with no atom moved. All the others leave it out. In our tests on six compounds, our DFT code and VASP differed by 0.01 eV per atom on average in the coupling's effect on the formation energy.", "The hull is built from a list of measured and predicted phases of these elements, in the same method. Most of those were relaxed by a learned potential and then loosely by DFT, which in a few left the potential's cell as it was.", "Without spin–orbit coupling, which lowers free atoms of Tl, Pb, Bi and Po, the cohesive energy is too high.", "The formation energy is relative to bcc Cs, hcp Tl, grey As and Cl₂ molecules.", "Our list of phases has no other structure of this formula, so none was compared.", "Without spin–orbit coupling, the gap in r²SCAN+rVV10 of a halide of Tl or Pb is typically about 10% too narrow.", "With spin–orbit coupling a gap in r²SCAN+rVV10 is usually too narrow, so it needn't be nearer the real one than the gap without."], "values": {"formation_energy_eV_per_atom": -1.272, "energy_above_hull_meV_per_atom": 87, "cohesive_energy_eV_per_atom": 2.91, "band_gap_eV": 3.65, "gap_is_direct": false, "least_direct_gap_eV": 3.78, "density_g_per_cm3": 4.21, "volume_Å3_per_atom": 32.69, "magnetic_order": "none", "formation_energy_with_spin_orbit_eV_per_atom": -1.235, "band_gap_with_spin_orbit_eV": 3.48, "least_direct_gap_with_spin_orbit_eV": 3.62, "dimensions_of_bonding": 3, "is_polar": false, "nearest_neighbours_Å": {"As–Cl": 2.5, "Tl–Cl": 3.15, "Cs–Cl": 3.35}, "neighbours": {"Cs": "6 Cl at 3.35 Å", "Tl": "6 Cl (3 at 3.15 and 3 at 3.25 Å)", "As": "6 Cl at 2.50 Å [AsCl₆ octahedron]", "Cl": "1 As at 2.50 Å, 2 Tl at 3.15 and 3.25 Å and 1 Cs at 3.35 Å"}, "lowest_mixture_of_other_formulas": [{"formula": "Cs3As2Cl9", "space_group": "P-3m1", "share_of_atoms": 0.467, "formation_energy_eV_per_atom": -1.607, "structure_is_from": "the Materials Project"}, {"formula": "TlCl", "space_group": "Pm-3m", "share_of_atoms": 0.3, "formation_energy_eV_per_atom": -1.214, "structure_is_from": "the Materials Project"}, {"formula": "Tl3As2Cl9", "space_group": "P321", "share_of_atoms": 0.233, "formation_energy_eV_per_atom": -1.048, "structure_is_by_analogy": true}], "energy_above_that_mixture_meV_per_atom": 87}, "structure": {"cell": {"a": 8.219, "c": 16.764}, "sites": [["Cs", "3a", 0, 0, 0], ["Tl", "6c", 0, 0, 0.2697], ["As", "3b", 0, 0, 0.5], ["Cl", "18f", 0.0153, 0.2548, 0.5866]], "relaxed_in": "r²SCAN+rVV10", "before_relaxation": {"source": "a calculated one from the Alexandria database", "space_group": "R3", "cell": {"a": 7.915, "c": 20.127}, "sites": [["Cs", "3a", 0, 0, 0], ["Tl", "3a", 0, 0, 0.2071], ["Tl", "3a", 0, 0, 0.7111], ["As", "3a", 0, 0, 0.5104], ["Cl", "9b", 0.0768, 0.6724, 0.2585], ["Cl", "9b", 0.0818, 0.3984, 0.1102]]}}, "notes_on_the_results": {"notes": ["DFT reaches this structure both by itself and after a learned potential has taken the relaxation's first steps. No distortion of lower symmetry was looked for, except any that an order of spins or orbitals brings, so the crystal may be unstable against one.", "The crystal's relaxation began in space group R3 with 10 atoms in the primitive cell, and ended within 0.03 Å of the higher symmetry of space group R-3.", "Through its 6 Cl, Tl shares a face with 1 As, edges with 3 Tl, and corners with 3 As. Through its 6 Cl, As shares faces with 2 Tl, and corners with 6 Tl. That count leaves out Cs.", "No moments survive from a start with parallel spins.", "The band gap is indirect, from the zone-boundary point k = (0, 0, 1.5) to the zone-boundary point k = (0.5, 0, 0.5). The least direct gap lies at the zone-boundary point k = (0.5, 0, 0.5). Here k is in the reciprocal axes of the conventional cell."], "on_the_method": {"known_error": "On compounds with a large volume per atom in our tests, it missed measured formation enthalpies by 0.06 eV per atom and volumes by 1.7% on average. Its competing phases and elements may have used any of our builds. Put on one zero, their energies agreed within 0.13 meV per atom in nine of ten, but about one magnetic run in fifty ended in another state."}}, "run_times": {"relaxation_and_ground_state": ["The learned potential PET-MAD, first guess at the structure, which DFT may not use (10 atoms): 9 s on 4 vCPUs (AMD EPYC).", "Our DFT code, r²SCAN+rVV10 single point, 3 runs (10 atoms, 3×3×3 k-mesh): from 5 s to 10 s (spin-polarised) on 4 vCPUs (AMD EPYC), summing to 25 s.", "Our DFT code, r²SCAN+rVV10 relaxation, 4 runs (10 atoms): from 6 s (3×3×3 k-mesh, 2 steps) to 12 s (16 k-points, 9 steps) on 4 vCPUs, summing to 35 s.", "Our DFT code, r²SCAN+rVV10 relaxation (10 atoms, 5×5×5 k-mesh, 2 steps): 6 s on 16 vCPUs (Intel Xeon).", "Our DFT code, r²SCAN+rVV10 single point with band energies (10 atoms, 32 k-points, bands at 48 k-points): 9 s on 16 vCPUs (Intel Xeon).", "Our DFT code, r²SCAN+rVV10 single point with band energies (10 atoms, 32 k-points, bands at 26 k-points): 12 s on 4 vCPUs (Intel Xeon).", "Our DFT code, r²SCAN+rVV10+SOC single point with band energies, 2 runs (10 atoms, 3×3×3 k-mesh): 6 s (with a search for the band edges over many further k-points) and 14 s (bands at 10 k-points) on 16 vCPUs (Intel Xeon).", "Together these used 15 vCPU-minutes."]}}